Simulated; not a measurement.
{"formula": "Mn10Ge3Si3", "space_group": "P-62m", "property": "magnetic ground state among collinear orders", "method": {"name": "r²SCAN", "program": "dft", "known_error": "On metals of V to Ni other than oxides and halides in our tests, it told rightly whether a magnet has a net moment or is an antiferromagnet in 82 of 96, made strong magnets' net moments 14% too large on average, and gave moments to 13 of 22 that have no magnetic order. Its competing phases and elements may have used one too. Put on one zero, their energies agreed within 0.13 meV per atom in nine of ten, but about one magnetic run in fifty ended in another state."}, "notes": ["The moments are spins alone, and a site's is that within a sphere whose radius is about 0.4 of its atom's shortest bond.", "A label such as Mn1 counts that element's sites, in the structure's order.", "Moments that are too large can reverse the polarisation's sign, as they do in iron.", "In our tests r²SCAN made most magnetic metals' net moments too large, a few by over half. A weak moment can be several times too large, and even a large one may not be real.", "r²SCAN's large moments on Mn made several metals' volumes over 5% too large in our tests."], "caution": "Some of these results are doubtful; see the notes after them.", "values": {"magnetic_order": "ferromagnetic", "kind_of_order_is_decided_in_this_method": true, "net_moment_μB_per_formula_unit": 29.11, "magnetisation_T": 1.6, "site_moments_μB": {"Mn1": 3.36, "Mn2": 3.33, "Mn3": 2.49, "Ge": -0.16, "Si": -0.19}, "spin_polarisation_at_fermi_level_percent": -14, "list_of_orders": [{"order": "parallel spins", "energy_meV_per_magnetic_atom": 0}, {"order": "spins opposed in none of the Mn3–Mn3 pairs at 2.41 Å, 2/3 of the Mn1–Mn1 pairs at 2.96 Å, none of the Mn2–Mn2 pairs at 2.98 Å, none of the Mn2–Mn3 pairs at 2.98 Å and 1/3 of the Mn1–Mn2 pairs at 3.00 Å", "energy_meV_per_magnetic_atom": 54}, {"order": "spins opposed in none of the Mn3–Mn3 pairs at 2.41 Å, none of the Mn1–Mn1 pairs at 2.96 Å, 2/3 of the Mn2–Mn2 pairs at 2.98 Å, 1/3 of the Mn2–Mn3 pairs at 2.98 Å and 1/3 of the Mn1–Mn2 pairs at 3.00 Å", "energy_meV_per_magnetic_atom": 55}, {"order": "spins opposed in all of the Mn3–Mn3 pairs at 2.41 Å, none of the Mn1–Mn1 pairs at 2.96 Å, none of the Mn2–Mn2 pairs at 2.98 Å, half of the Mn2–Mn3 pairs at 2.98 Å and all of the Mn1–Mn2 pairs at 3.00 Å", "energy_meV_per_magnetic_atom": 250}]}, "structure": {"cell": {"a": 7.067, "c": 4.914}, "sites": [["Mn", "3f", 0.2417, 0, 0], ["Mn", "3g", 0.7566, 0, 0.5], ["Mn", "4h", "1/3", "2/3", 0.2547], ["Ge", "3f", 0.6009, 0, 0], ["Si", "3g", 0.3961, 0, 0.5]], "relaxed_in": "r²SCAN", "starting_structure": "a calculated one from the Materials Project"}, "ground_state": {"method": "r²SCAN", "program": "dft", "energy_above_hull_meV_per_atom": 13}, "notes_on_the_results": {"notes": ["By their coarse meshes of k-points, the list's energies can be several meV off.", "The polarisation is averaged over about 0.1 eV, and is negative since it favours the minority spin.", "This is the lowest state found from 14 collinear starts. The list's distances and energies, per Mn, are from rougher runs with fewer k-points, on the structure relaxed from parallel spins. With the two compared states relaxed and with the full k-points, the best other state lies 47 meV per Mn higher. The list leaves out further states, from +100 up."]}}